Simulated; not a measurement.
{"formula": "Sc4Pt2Ag3", "space_group": "P-3m1", "property": "Bader charges", "method": {"name": "r²SCAN, with Bader's analysis of the density", "program": "our DFT code", "known_error": "In our tests on over 100 crystals, our DFT code's and VASP's mean charges of an element differed by 0.01 e in the median, and by about 0.3 e at most, in perchlorates, where our DFT code's match a calculation with all the electrons."}, "notes": ["Sites are numbered by element in the order of the structure's list, and are given only where an element's atoms differ by 0.05 e or more.", "A Bader charge is not an oxidation state: in a salt it's usually smaller, and in an alloy it also counts how the atoms share the space.", "Our own script averages the atoms' charges, and gives any maximum of the density on a bond between two like atoms of a non-metal or metalloid to those atoms.", "Electrons between the atoms, as in an electride, count as an atom's unless the density has a maximum there.", "The values leave out spin–orbit coupling."], "values": {"mean_charges_e": {"Sc": 1.59, "Pt": -2.02, "Ag": -0.77}, "charges_of_unlike_sites_e": {"Ag1": -0.84, "Ag2": -0.74}, "mean_basin_volumes_Å3": {"Sc": 11.4, "Pt": 28.9, "Ag": 22.1}}, "structure": {"cell": {"a": 4.636, "c": 9.117}, "sites": [["Sc", "2c", 0, 0, 0.3255], ["Sc", "2d", "1/3", "2/3", 0.1156], ["Pt", "2d", "1/3", "2/3", 0.815], ["Ag", "1a", 0, 0, 0], ["Ag", "2d", "1/3", "2/3", 0.4956]], "relaxed_in": "r²SCAN", "starting_structure": "a calculated one from the Alexandria database"}, "ground_state": {"method": "r²SCAN", "program": "our DFT code", "energy_above_hull_meV_per_atom": 74, "magnetic_order": "none"}, "run_times": {"this_property": ["Our DFT code, r²SCAN single point with Bader charges (9 atoms, 576 k-points): 52 s on 4 vCPUs (Intel Xeon)."]}}